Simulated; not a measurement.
{"series": "A free film of monoclinic (P2₁/c) HfO2 with (011) faces, 8 layers of cations thick, at its crystal's own lattice, with both faces ended alike", "what_changes": "the ending", "about": "These values are gathered from the members' own records, and the series may have further members that aren't given here. A pair of members is compared in the methods that have both. The methods disagree on it if two put it in opposite orders, each by more than any stated margin, and it's otherwise too close to tell if one is within that margin. Signs are counted likewise. A percentage is null where the mean size is within the margin. Agreement between methods doesn't show that they're right.", "quantities": [{"quantity": "the film's gap, in eV", "methods_and_checks": [{"for": ["bare"], "about": "Single points, in VASP unless another code is named, on r²SCAN+rVV10 structures that the learned potential PET-MAD searched, at 0 K with static nuclei. One-shot HSE06 is HSE06's energy and levels on r²SCAN+rVV10's orbitals, without self-consistency. The crystals' ionisation energies in HSE06, one-shot or self-consistent, against 9 from photoemission on oxides and GaN: 7% off on average (our mark is 10%), and 3 are too large in size; the changes between them are 71% off (mark 50%), and 24 of 27 go the right way. This missed our marks. A search with twice the effort, from another seed, found a lower form, by over 0.02 J/m², in 0 of 40 bare films that keep their phase. The largest gain was 0.00 J/m², or 0% of their mean surface energy. The records give the forms so found, but a film with no such start may have missed as much. One-shot gaps are wider than self-consistent ones by 10% in TiO2, 32% in CeO2, and within 5% of them in our other compounds that had both."}, {"for": ["1 × (H2O taken up) on each face", "2 × (H2O taken up) on each face", "3 × (H2O taken up) on each face", "4 × (H2O taken up) on each face", "5 × (H2O taken up) on each face", "1 × (HF taken up) on each face", "3 × (HF taken up) on each face", "1 × (HCl taken up) on each face", "3 × (HCl taken up) on each face", "1 × (NH3 taken up) on each face", "3 × (NH3 taken up) on each face", "1 × (O replaced by NH) on each face", "3 × (O replaced by NH) on each face"], "about": "Single points, in VASP unless another code is named, on r²SCAN+rVV10 structures that the learned potential PET-MAD searched, at 0 K with static nuclei. One-shot HSE06 is HSE06's energy and levels on r²SCAN+rVV10's orbitals, without self-consistency. The crystals' ionisation energies in HSE06, one-shot or self-consistent, against 9 from photoemission on oxides and GaN: 7% off on average (our mark is 10%), and 3 are too large in size; the changes between them are 71% off (mark 50%), and 24 of 27 go the right way. This missed our marks. A search with twice the effort, from another seed, found a lower form, by over 0.02 J/m², in 3 of 34 films with an ending or moved ions that keep their phase. The largest gain was 0.09 J/m², or 8% of their mean surface energy. The records give the forms so found, but a film with no such start may have missed as much. With hydrogen on the faces, the levels depend on which of several nearly tied arrangements is lowest. In 33 of our first 94 watered films with several forms, those within 0.1 eV of each other differed by over 0.5 eV in the vacuum's step, and by up to 1.9 eV, or 30% of an ionisation energy. One-shot gaps are wider than self-consistent ones by 10% in TiO2, 32% in CeO2, and within 5% of them in our other compounds that had both."}, {"for": ["1 × (O replaced by 2 F) on each face", "2 × (O replaced by 2 F) on each face", "3 × (O replaced by 2 F) on each face", "1 × (O replaced by 2 Cl) on each face", "1 × (3 O replaced by 2 N) on each face", "1 × (O added as a peroxide) on each face", "3 × (O added as a peroxide) on each face"], "about": "Single points, in VASP unless another code is named, on r²SCAN+rVV10 structures that the learned potential PET-MAD searched, at 0 K with static nuclei. One-shot HSE06 is HSE06's energy and levels on r²SCAN+rVV10's orbitals, without self-consistency. The crystals' ionisation energies in HSE06, one-shot or self-consistent, against 9 from photoemission on oxides and GaN: 7% off on average (our mark is 10%), and 3 are too large in size; the changes between them are 71% off (mark 50%), and 24 of 27 go the right way. This missed our marks. A search with twice the effort, from another seed, found a lower form, by over 0.02 J/m², in 3 of 34 films with an ending or moved ions that keep their phase. The largest gain was 0.09 J/m², or 8% of their mean surface energy. The records give the forms so found, but a film with no such start may have missed as much. One-shot gaps are wider than self-consistent ones by 10% in TiO2, 32% in CeO2, and within 5% of them in our other compounds that had both."}], "members": [{"member": "bare", "r²SCAN+rVV10": 4.5, "one-shot HSE06": 5.5, "HSE06": 5.37}, {"member": "1 × (H2O taken up) on each face", "r²SCAN+rVV10": 4.69, "one-shot HSE06": 5.91}, {"member": "2 × (H2O taken up) on each face", "r²SCAN+rVV10": 4.69, "one-shot HSE06": 5.9}, {"member": "3 × (H2O taken up) on each face", "r²SCAN+rVV10": 4.72, "one-shot HSE06": 5.88}, {"member": "4 × (H2O taken up) on each face", "note": "The first empty level of the film lies so near the vacuum's that it may be a state of the vacuum. Some of its molecules are on no cation, and its levels depend on how those are turned, so they aren't compared."}, {"member": "5 × (H2O taken up) on each face", "note": "Some of its molecules are on no cation, and its levels depend on how those are turned, so they aren't compared."}, {"member": "1 × (HF taken up) on each face", "r²SCAN+rVV10": 4.7, "one-shot HSE06": 5.91}, {"member": "3 × (HF taken up) on each face", "r²SCAN+rVV10": 4.76, "one-shot HSE06": 5.98}, {"member": "1 × (HCl taken up) on each face", "r²SCAN+rVV10": 4.68, "one-shot HSE06": 5.89}, {"member": "3 × (HCl taken up) on each face", "note": "Some of its molecules are on no cation, and its levels depend on how those are turned, so they aren't compared."}, {"member": "1 × (NH3 taken up) on each face", "r²SCAN+rVV10": 4.57, "one-shot HSE06": 5.73}, {"member": "3 × (NH3 taken up) on each face", "r²SCAN+rVV10": 3.47, "one-shot HSE06": 4.14}, {"member": "1 × (O replaced by 2 F) on each face", "r²SCAN+rVV10": 4.64, "one-shot HSE06": 5.86}, {"member": "2 × (O replaced by 2 F) on each face", "r²SCAN+rVV10": 4.7, "one-shot HSE06": 5.9}, {"member": "3 × (O replaced by 2 F) on each face", "note": "It lies on another cut of the crystal than the one that breaks the fewest bonds, on which it ended higher or left its phase. Its cut leaves part of a rumpled layer on each face, so each of its layers here joins parts of two. Like films may lie on either cut, and a difference between them can be mainly due to that. The bare film that its change counts from lies on another cut of the crystal, so that change includes rearranging the film from one cut to the other. Its cut leaves two unlike faces.", "r²SCAN+rVV10": 4.75, "one-shot HSE06": 5.97}, {"member": "1 × (O replaced by 2 Cl) on each face", "r²SCAN+rVV10": 4.51, "one-shot HSE06": 5.64}, {"member": "1 × (O replaced by NH) on each face", "r²SCAN+rVV10": 4.4, "one-shot HSE06": 5.4, "HSE06": 5.29}, {"member": "3 × (O replaced by NH) on each face", "r²SCAN+rVV10": 4.01, "one-shot HSE06": 4.8, "HSE06": 4.7}, {"member": "1 × (3 O replaced by 2 N) on each face", "r²SCAN+rVV10": 3.77, "one-shot HSE06": 4.65, "HSE06": 4.53}, {"member": "1 × (O added as a peroxide) on each face", "r²SCAN+rVV10": 4.18, "one-shot HSE06": 5.49, "HSE06": 5.39}, {"member": "3 × (O added as a peroxide) on each face", "note": "It lies on another cut of the crystal than the one that breaks the fewest bonds, on which it ended higher or left its phase. Like films may lie on either cut, and a difference between them can be mainly due to that. The bare film that its change counts from lies on another cut of the crystal, so that change includes rearranging the film from one cut to the other.", "r²SCAN+rVV10": 3.54, "one-shot HSE06": 5.06}], "agreement": {"margin": 0.05, "all methods": {"on_each_member's_sign": {"agree": 18, "disagree": 0}, "on_each_pair's_order": {"agree": 122, "disagree": 3, "too_close_to_tell": 28}}, "one-shot HSE06 against r²SCAN+rVV10": {"on_each_member's_sign": {"agree": 18, "disagree": 0}, "on_each_pair's_order": {"agree": 122, "disagree": 3, "too_close_to_tell": 28}, "mean_difference": 1.13, "mean_absolute_difference_as_percent_of_the_mean_size": 25.6, "mean_absolute_difference_in_changes_between_members_as_percent_of_their_mean_size": 47.0}, "HSE06 against r²SCAN+rVV10": {"on_each_member's_sign": {"agree": 5, "disagree": 0}, "on_each_pair's_order": {"agree": 8, "disagree": 1, "too_close_to_tell": 1}, "mean_difference": 0.884, "mean_absolute_difference_as_percent_of_the_mean_size": 21.2, "mean_absolute_difference_in_changes_between_members_as_percent_of_their_mean_size": 63.2}}}, {"quantity": "the crystal's ionisation energy through the film's faces, as their mean, in eV", "methods_and_checks": [{"for": ["bare"], "about": "Single points, in VASP unless another code is named, on r²SCAN+rVV10 structures that the learned potential PET-MAD searched, at 0 K with static nuclei. One-shot HSE06 is HSE06's energy and levels on r²SCAN+rVV10's orbitals, without self-consistency. The crystals' ionisation energies in HSE06, one-shot or self-consistent, against 9 from photoemission on oxides and GaN: 7% off on average (our mark is 10%), and 3 are too large in size; the changes between them are 71% off (mark 50%), and 24 of 27 go the right way. This missed our marks. A search with twice the effort, from another seed, found a lower form, by over 0.02 J/m², in 0 of 40 bare films that keep their phase. The largest gain was 0.00 J/m², or 0% of their mean surface energy. The records give the forms so found, but a film with no such start may have missed as much. One-shot gaps are wider than self-consistent ones by 10% in TiO2, 32% in CeO2, and within 5% of them in our other compounds that had both."}, {"for": ["1 × (H2O taken up) on each face", "2 × (H2O taken up) on each face", "3 × (H2O taken up) on each face", "4 × (H2O taken up) on each face", "5 × (H2O taken up) on each face", "1 × (HF taken up) on each face", "3 × (HF taken up) on each face", "1 × (HCl taken up) on each face", "3 × (HCl taken up) on each face", "1 × (NH3 taken up) on each face", "3 × (NH3 taken up) on each face", "1 × (O replaced by NH) on each face", "3 × (O replaced by NH) on each face"], "about": "Single points, in VASP unless another code is named, on r²SCAN+rVV10 structures that the learned potential PET-MAD searched, at 0 K with static nuclei. One-shot HSE06 is HSE06's energy and levels on r²SCAN+rVV10's orbitals, without self-consistency. The crystals' ionisation energies in HSE06, one-shot or self-consistent, against 9 from photoemission on oxides and GaN: 7% off on average (our mark is 10%), and 3 are too large in size; the changes between them are 71% off (mark 50%), and 24 of 27 go the right way. This missed our marks. A search with twice the effort, from another seed, found a lower form, by over 0.02 J/m², in 3 of 34 films with an ending or moved ions that keep their phase. The largest gain was 0.09 J/m², or 8% of their mean surface energy. The records give the forms so found, but a film with no such start may have missed as much. With hydrogen on the faces, the levels depend on which of several nearly tied arrangements is lowest. In 33 of our first 94 watered films with several forms, those within 0.1 eV of each other differed by over 0.5 eV in the vacuum's step, and by up to 1.9 eV, or 30% of an ionisation energy. One-shot gaps are wider than self-consistent ones by 10% in TiO2, 32% in CeO2, and within 5% of them in our other compounds that had both."}, {"for": ["1 × (O replaced by 2 F) on each face", "2 × (O replaced by 2 F) on each face", "3 × (O replaced by 2 F) on each face", "1 × (O replaced by 2 Cl) on each face", "1 × (3 O replaced by 2 N) on each face", "1 × (O added as a peroxide) on each face", "3 × (O added as a peroxide) on each face"], "about": "Single points, in VASP unless another code is named, on r²SCAN+rVV10 structures that the learned potential PET-MAD searched, at 0 K with static nuclei. One-shot HSE06 is HSE06's energy and levels on r²SCAN+rVV10's orbitals, without self-consistency. The crystals' ionisation energies in HSE06, one-shot or self-consistent, against 9 from photoemission on oxides and GaN: 7% off on average (our mark is 10%), and 3 are too large in size; the changes between them are 71% off (mark 50%), and 24 of 27 go the right way. This missed our marks. A search with twice the effort, from another seed, found a lower form, by over 0.02 J/m², in 3 of 34 films with an ending or moved ions that keep their phase. The largest gain was 0.09 J/m², or 8% of their mean surface energy. The records give the forms so found, but a film with no such start may have missed as much. One-shot gaps are wider than self-consistent ones by 10% in TiO2, 32% in CeO2, and within 5% of them in our other compounds that had both."}], "members": [{"member": "bare", "r²SCAN+rVV10": 6.36, "one-shot HSE06": 7.1, "HSE06": 7.02}, {"member": "1 × (H2O taken up) on each face", "r²SCAN+rVV10": 6.21, "one-shot HSE06": 6.95}, {"member": "2 × (H2O taken up) on each face", "r²SCAN+rVV10": 6.78, "one-shot HSE06": 7.52}, {"member": "3 × (H2O taken up) on each face", "r²SCAN+rVV10": 5.89, "one-shot HSE06": 6.63}, {"member": "4 × (H2O taken up) on each face", "note": "The first empty level of the film lies so near the vacuum's that it may be a state of the vacuum. Some of its molecules are on no cation, and its levels depend on how those are turned, so they aren't compared."}, {"member": "5 × (H2O taken up) on each face", "note": "Some of its molecules are on no cation, and its levels depend on how those are turned, so they aren't compared."}, {"member": "1 × (HF taken up) on each face", "r²SCAN+rVV10": 7.62, "one-shot HSE06": 8.36}, {"member": "3 × (HF taken up) on each face", "r²SCAN+rVV10": 7.83, "one-shot HSE06": 8.56}, {"member": "1 × (HCl taken up) on each face", "r²SCAN+rVV10": 7.98, "one-shot HSE06": 8.71}, {"member": "3 × (HCl taken up) on each face", "note": "Some of its molecules are on no cation, and its levels depend on how those are turned, so they aren't compared."}, {"member": "1 × (NH3 taken up) on each face", "r²SCAN+rVV10": 6.16, "one-shot HSE06": 6.9}, {"member": "3 × (NH3 taken up) on each face", "r²SCAN+rVV10": 4.37, "one-shot HSE06": 5.1}, {"member": "1 × (O replaced by 2 F) on each face", "r²SCAN+rVV10": 8.31, "one-shot HSE06": 9.04}, {"member": "2 × (O replaced by 2 F) on each face", "r²SCAN+rVV10": 9.76, "one-shot HSE06": 10.49}, {"member": "3 × (O replaced by 2 F) on each face", "note": "It lies on another cut of the crystal than the one that breaks the fewest bonds, on which it ended higher or left its phase. Its cut leaves part of a rumpled layer on each face, so each of its layers here joins parts of two. Like films may lie on either cut, and a difference between them can be mainly due to that. The bare film that its change counts from lies on another cut of the crystal, so that change includes rearranging the film from one cut to the other. Its cut leaves two unlike faces.", "r²SCAN+rVV10": 9.08, "one-shot HSE06": 9.82}, {"member": "1 × (O replaced by 2 Cl) on each face", "r²SCAN+rVV10": 8.77, "one-shot HSE06": 9.51}, {"member": "1 × (O replaced by NH) on each face", "r²SCAN+rVV10": 6.4, "one-shot HSE06": 7.14, "HSE06": 7.06}, {"member": "3 × (O replaced by NH) on each face", "r²SCAN+rVV10": 5.61, "one-shot HSE06": 6.34, "HSE06": 6.2}, {"member": "1 × (3 O replaced by 2 N) on each face", "r²SCAN+rVV10": 5.35, "one-shot HSE06": 6.08, "HSE06": 5.92}, {"member": "1 × (O added as a peroxide) on each face", "r²SCAN+rVV10": 7.69, "one-shot HSE06": 8.42, "HSE06": 8.43}, {"member": "3 × (O added as a peroxide) on each face", "note": "It lies on another cut of the crystal than the one that breaks the fewest bonds, on which it ended higher or left its phase. Like films may lie on either cut, and a difference between them can be mainly due to that. The bare film that its change counts from lies on another cut of the crystal, so that change includes rearranging the film from one cut to the other.", "r²SCAN+rVV10": 6.92, "one-shot HSE06": 7.65}], "agreement": {"margin": 0.05, "all methods": {"on_each_member's_sign": {"agree": 18, "disagree": 0}, "on_each_pair's_order": {"agree": 151, "disagree": 0, "too_close_to_tell": 2}}, "one-shot HSE06 against r²SCAN+rVV10": {"on_each_member's_sign": {"agree": 18, "disagree": 0}, "on_each_pair's_order": {"agree": 151, "disagree": 0, "too_close_to_tell": 2}, "mean_difference": 0.735, "mean_absolute_difference_as_percent_of_the_mean_size": 10.4, "mean_absolute_difference_in_changes_between_members_as_percent_of_their_mean_size": 0.3}, "HSE06 against r²SCAN+rVV10": {"on_each_member's_sign": {"agree": 5, "disagree": 0}, "on_each_pair's_order": {"agree": 9, "disagree": 0, "too_close_to_tell": 1}, "mean_difference": 0.644, "mean_absolute_difference_as_percent_of_the_mean_size": 10.3, "mean_absolute_difference_in_changes_between_members_as_percent_of_their_mean_size": 7.5}}}, {"quantity": "the mean surface stress, in N/m", "methods_and_checks": [{"for": ["bare"], "about": "Single points, in VASP unless another code is named, on r²SCAN+rVV10 structures that the learned potential PET-MAD searched, at 0 K with static nuclei. One-shot HSE06 is HSE06's energy and levels on r²SCAN+rVV10's orbitals, without self-consistency. It hasn't been checked against measurements. A search with twice the effort, from another seed, found a lower form, by over 0.02 J/m², in 0 of 40 bare films that keep their phase. The largest gain was 0.00 J/m², or 0% of their mean surface energy. The records give the forms so found, but a film with no such start may have missed as much."}, {"for": ["1 × (H2O taken up) on each face", "2 × (H2O taken up) on each face", "3 × (H2O taken up) on each face", "4 × (H2O taken up) on each face", "5 × (H2O taken up) on each face", "1 × (HF taken up) on each face", "3 × (HF taken up) on each face", "1 × (HCl taken up) on each face", "3 × (HCl taken up) on each face", "1 × (NH3 taken up) on each face", "3 × (NH3 taken up) on each face", "1 × (O replaced by 2 F) on each face", "2 × (O replaced by 2 F) on each face", "3 × (O replaced by 2 F) on each face", "1 × (O replaced by 2 Cl) on each face", "1 × (O replaced by NH) on each face", "3 × (O replaced by NH) on each face", "1 × (3 O replaced by 2 N) on each face", "1 × (O added as a peroxide) on each face", "3 × (O added as a peroxide) on each face"], "about": "Single points, in VASP unless another code is named, on r²SCAN+rVV10 structures that the learned potential PET-MAD searched, at 0 K with static nuclei. One-shot HSE06 is HSE06's energy and levels on r²SCAN+rVV10's orbitals, without self-consistency. It hasn't been checked against measurements. A search with twice the effort, from another seed, found a lower form, by over 0.02 J/m², in 3 of 34 films with an ending or moved ions that keep their phase. The largest gain was 0.09 J/m², or 8% of their mean surface energy. The records give the forms so found, but a film with no such start may have missed as much."}], "members": [{"member": "bare", "r²SCAN+rVV10": 0.19}, {"member": "1 × (H2O taken up) on each face", "r²SCAN+rVV10": 0.06}, {"member": "2 × (H2O taken up) on each face", "r²SCAN+rVV10": -0.69}, {"member": "3 × (H2O taken up) on each face", "r²SCAN+rVV10": 0.04}, {"member": "4 × (H2O taken up) on each face", "note": "The first empty level of the film lies so near the vacuum's that it may be a state of the vacuum. Some of its molecules are on no cation, and its levels depend on how those are turned, so they aren't compared.", "r²SCAN+rVV10": 0.09}, {"member": "5 × (H2O taken up) on each face", "note": "Some of its molecules are on no cation, and its levels depend on how those are turned, so they aren't compared.", "r²SCAN+rVV10": -0.22}, {"member": "1 × (HF taken up) on each face", "r²SCAN+rVV10": 0.03}, {"member": "3 × (HF taken up) on each face", "r²SCAN+rVV10": -0.15}, {"member": "1 × (HCl taken up) on each face", "r²SCAN+rVV10": 0.1}, {"member": "3 × (HCl taken up) on each face", "note": "Some of its molecules are on no cation, and its levels depend on how those are turned, so they aren't compared.", "r²SCAN+rVV10": -1.13}, {"member": "1 × (NH3 taken up) on each face", "r²SCAN+rVV10": -0.3}, {"member": "3 × (NH3 taken up) on each face", "r²SCAN+rVV10": -0.07}, {"member": "1 × (O replaced by 2 F) on each face", "r²SCAN+rVV10": 0.26}, {"member": "2 × (O replaced by 2 F) on each face", "r²SCAN+rVV10": -0.37}, {"member": "3 × (O replaced by 2 F) on each face", "note": "It lies on another cut of the crystal than the one that breaks the fewest bonds, on which it ended higher or left its phase. Its cut leaves part of a rumpled layer on each face, so each of its layers here joins parts of two. Like films may lie on either cut, and a difference between them can be mainly due to that. The bare film that its change counts from lies on another cut of the crystal, so that change includes rearranging the film from one cut to the other. Its cut leaves two unlike faces.", "r²SCAN+rVV10": 1.01}, {"member": "1 × (O replaced by 2 Cl) on each face", "r²SCAN+rVV10": -0.07}, {"member": "1 × (O replaced by NH) on each face", "r²SCAN+rVV10": 0.73}, {"member": "3 × (O replaced by NH) on each face", "r²SCAN+rVV10": -0.11}, {"member": "1 × (3 O replaced by 2 N) on each face", "r²SCAN+rVV10": 0.67}, {"member": "1 × (O added as a peroxide) on each face", "r²SCAN+rVV10": -0.03}, {"member": "3 × (O added as a peroxide) on each face", "note": "It lies on another cut of the crystal than the one that breaks the fewest bonds, on which it ended higher or left its phase. Like films may lie on either cut, and a difference between them can be mainly due to that. The bare film that its change counts from lies on another cut of the crystal, so that change includes rearranging the film from one cut to the other.", "r²SCAN+rVV10": 1.33}]}, {"quantity": "the mean surface energy of its two faces, against free H2O at 0 K, in J/m²", "methods_and_checks": ["Single points, in VASP unless another code is named, on r²SCAN+rVV10 structures that the learned potential PET-MAD searched, at 0 K with static nuclei. One-shot HSE06 is HSE06's energy and levels on r²SCAN+rVV10's orbitals, without self-consistency. r²SCAN+rVV10's adsorption energies of water, with no vibrations, against 10 heats measured on oxides' powders: 39% off on average (our mark is 25%), and 10 are too large in size; the changes between them are 59% off (mark 50%), and 26 of 33 go the right way. This missed our marks. r²SCAN+rVV10's adsorption energies of water and ammonia, with no vibrations, against 6 from thermal desorption off single faces of TiO2 and MgO: 24% off on average (our mark is 25%), and 5 are too large in size; the changes between them are 40% off (mark 50%), and 6 of 6 go the right way. This met our marks. r²SCAN+rVV10's surface energies with water, against 7 measured on powders: 62% off on average (our mark is 25%), and 0 are too large in size; the changes between them are 92% off (mark 50%), and 13 of 17 go the right way. This missed our marks. A search with twice the effort, from another seed, found a lower form, by over 0.02 J/m², in 3 of 34 films with an ending or moved ions that keep their phase. The largest gain was 0.09 J/m², or 8% of their mean surface energy. The records give the forms so found, but a film with no such start may have missed as much."], "members": [{"member": "1 × (H2O taken up) on each face", "r²SCAN+rVV10": 0.926, "r²SCAN": 0.739, "PBEsol": 0.697, "LDA": 0.772, "one-shot HSE06": 0.653}, {"member": "2 × (H2O taken up) on each face", "r²SCAN+rVV10": 0.279, "r²SCAN": 0.153, "PBEsol": 0.159, "LDA": 0.077, "one-shot HSE06": 0.152}, {"member": "3 × (H2O taken up) on each face", "r²SCAN+rVV10": -0.183, "r²SCAN": -0.234, "PBEsol": -0.263, "LDA": -0.547, "one-shot HSE06": -0.135}, {"member": "4 × (H2O taken up) on each face", "note": "The first empty level of the film lies so near the vacuum's that it may be a state of the vacuum. Some of its molecules are on no cation, and its levels depend on how those are turned, so they aren't compared.", "r²SCAN+rVV10": -0.535, "r²SCAN": -0.539, "PBEsol": -0.607, "LDA": -1.026, "one-shot HSE06": -0.388}, {"member": "5 × (H2O taken up) on each face", "note": "Some of its molecules are on no cation, and its levels depend on how those are turned, so they aren't compared.", "r²SCAN+rVV10": -0.845, "r²SCAN": -0.805, "PBEsol": -0.901, "LDA": -1.452, "one-shot HSE06": -0.604}], "agreement": {"margin": 0.02, "all methods": {"on_each_member's_sign": {"agree": 5, "disagree": 0}, "on_each_pair's_order": {"agree": 10, "disagree": 0}}, "r²SCAN against r²SCAN+rVV10": {"on_each_member's_sign": {"agree": 5, "disagree": 0}, "on_each_pair's_order": {"agree": 10, "disagree": 0}, "mean_difference": -0.0656, "mean_absolute_difference_as_percent_of_the_mean_size": 14.7, "mean_absolute_difference_in_changes_between_members_as_percent_of_their_mean_size": 13.2}, "PBEsol against r²SCAN+rVV10": {"on_each_member's_sign": {"agree": 5, "disagree": 0}, "on_each_pair's_order": {"agree": 10, "disagree": 0}, "mean_difference": -0.111, "mean_absolute_difference_as_percent_of_the_mean_size": 20.1, "mean_absolute_difference_in_changes_between_members_as_percent_of_their_mean_size": 9.0}, "LDA against r²SCAN+rVV10": {"on_each_member's_sign": {"agree": 5, "disagree": 0}, "on_each_pair's_order": {"agree": 10, "disagree": 0}, "mean_difference": -0.364, "mean_absolute_difference_as_percent_of_the_mean_size": 65.7, "mean_absolute_difference_in_changes_between_members_as_percent_of_their_mean_size": 27.4}, "one-shot HSE06 against r²SCAN+rVV10": {"on_each_member's_sign": {"agree": 5, "disagree": 0}, "on_each_pair's_order": {"agree": 10, "disagree": 0}, "mean_difference": 0.0072, "mean_absolute_difference_as_percent_of_the_mean_size": 30.2, "mean_absolute_difference_in_changes_between_members_as_percent_of_their_mean_size": 29.9}}}, {"quantity": "the film's energy over the compound's usual crystal, against free H2O at 0 K, in meV per cation", "methods_and_checks": ["Single points, in VASP unless another code is named, on r²SCAN+rVV10 structures that the learned potential PET-MAD searched, at 0 K with static nuclei. One-shot HSE06 is HSE06's energy and levels on r²SCAN+rVV10's orbitals, without self-consistency. r²SCAN+rVV10's adsorption energies of water, with no vibrations, against 10 heats measured on oxides' powders: 39% off on average (our mark is 25%), and 10 are too large in size; the changes between them are 59% off (mark 50%), and 26 of 33 go the right way. This missed our marks. r²SCAN+rVV10's adsorption energies of water and ammonia, with no vibrations, against 6 from thermal desorption off single faces of TiO2 and MgO: 24% off on average (our mark is 25%), and 5 are too large in size; the changes between them are 40% off (mark 50%), and 6 of 6 go the right way. This met our marks. r²SCAN+rVV10's surface energies with water, against 7 measured on powders: 62% off on average (our mark is 25%), and 0 are too large in size; the changes between them are 92% off (mark 50%), and 13 of 17 go the right way. This missed our marks. A search with twice the effort, from another seed, found a lower form, by over 0.02 J/m², in 3 of 34 films with an ending or moved ions that keep their phase. The largest gain was 0.09 J/m², or 8% of their mean surface energy. The records give the forms so found, but a film with no such start may have missed as much."], "members": [{"member": "1 × (H2O taken up) on each face", "r²SCAN+rVV10": 269.4, "r²SCAN": 214.9, "PBEsol": 202.7, "LDA": 224.4, "one-shot HSE06": 189.8}, {"member": "2 × (H2O taken up) on each face", "r²SCAN+rVV10": 81.0, "r²SCAN": 44.5, "PBEsol": 46.2, "LDA": 22.3, "one-shot HSE06": 44.2}, {"member": "3 × (H2O taken up) on each face", "r²SCAN+rVV10": -53.2, "r²SCAN": -68.1, "PBEsol": -76.5, "LDA": -159.1, "one-shot HSE06": -39.1}, {"member": "4 × (H2O taken up) on each face", "note": "The first empty level of the film lies so near the vacuum's that it may be a state of the vacuum. Some of its molecules are on no cation, and its levels depend on how those are turned, so they aren't compared.", "r²SCAN+rVV10": -155.5, "r²SCAN": -156.6, "PBEsol": -176.4, "LDA": -298.4, "one-shot HSE06": -112.9}, {"member": "5 × (H2O taken up) on each face", "note": "Some of its molecules are on no cation, and its levels depend on how those are turned, so they aren't compared.", "r²SCAN+rVV10": -245.7, "r²SCAN": -234.1, "PBEsol": -262.0, "LDA": -422.2, "one-shot HSE06": -175.7}], "agreement": {"margin": 3.0, "all methods": {"on_each_member's_sign": {"agree": 5, "disagree": 0}, "on_each_pair's_order": {"agree": 10, "disagree": 0}}, "r²SCAN against r²SCAN+rVV10": {"on_each_member's_sign": {"agree": 5, "disagree": 0}, "on_each_pair's_order": {"agree": 10, "disagree": 0}, "mean_difference": -19.1, "mean_absolute_difference_as_percent_of_the_mean_size": 14.7, "mean_absolute_difference_in_changes_between_members_as_percent_of_their_mean_size": 13.2}, "PBEsol against r²SCAN+rVV10": {"on_each_member's_sign": {"agree": 5, "disagree": 0}, "on_each_pair's_order": {"agree": 10, "disagree": 0}, "mean_difference": -32.4, "mean_absolute_difference_as_percent_of_the_mean_size": 20.1, "mean_absolute_difference_in_changes_between_members_as_percent_of_their_mean_size": 9.1}, "LDA against r²SCAN+rVV10": {"on_each_member's_sign": {"agree": 5, "disagree": 0}, "on_each_pair's_order": {"agree": 10, "disagree": 0}, "mean_difference": -106.0, "mean_absolute_difference_as_percent_of_the_mean_size": 65.7, "mean_absolute_difference_in_changes_between_members_as_percent_of_their_mean_size": 27.4}, "one-shot HSE06 against r²SCAN+rVV10": {"on_each_member's_sign": {"agree": 5, "disagree": 0}, "on_each_pair's_order": {"agree": 10, "disagree": 0}, "mean_difference": 2.06, "mean_absolute_difference_as_percent_of_the_mean_size": 30.2, "mean_absolute_difference_in_changes_between_members_as_percent_of_their_mean_size": 29.9}}}, {"quantity": "the energy of the change from the bare film, against free H2O at 0 K, in eV for each (H2O taken up)", "methods_and_checks": ["Single points, in VASP unless another code is named, on r²SCAN+rVV10 structures that the learned potential PET-MAD searched, at 0 K with static nuclei. One-shot HSE06 is HSE06's energy and levels on r²SCAN+rVV10's orbitals, without self-consistency. r²SCAN+rVV10's adsorption energies of water, with no vibrations, against 10 heats measured on oxides' powders: 39% off on average (our mark is 25%), and 10 are too large in size; the changes between them are 59% off (mark 50%), and 26 of 33 go the right way. This missed our marks. r²SCAN+rVV10's adsorption energies of water and ammonia, with no vibrations, against 6 from thermal desorption off single faces of TiO2 and MgO: 24% off on average (our mark is 25%), and 5 are too large in size; the changes between them are 40% off (mark 50%), and 6 of 6 go the right way. This met our marks. r²SCAN+rVV10's surface energies with water, against 7 measured on powders: 62% off on average (our mark is 25%), and 0 are too large in size; the changes between them are 92% off (mark 50%), and 13 of 17 go the right way. This missed our marks. A search with twice the effort, from another seed, found a lower form, by over 0.02 J/m², in 3 of 34 films with an ending or moved ions that keep their phase. The largest gain was 0.09 J/m², or 8% of their mean surface energy. The records give the forms so found, but a film with no such start may have missed as much."], "members": [{"member": "1 × (H2O taken up) on each face", "r²SCAN+rVV10": -2.46, "r²SCAN": -2.357, "PBEsol": -2.181, "LDA": -2.468, "one-shot HSE06": -2.237}, {"member": "2 × (H2O taken up) on each face", "r²SCAN+rVV10": -1.983, "r²SCAN": -1.86, "PBEsol": -1.716, "LDA": -2.042, "one-shot HSE06": -1.701}, {"member": "3 × (H2O taken up) on each face", "r²SCAN+rVV10": -1.68, "r²SCAN": -1.54, "PBEsol": -1.471, "LDA": -1.845, "one-shot HSE06": -1.356}, {"member": "4 × (H2O taken up) on each face", "note": "The first empty level of the film lies so near the vacuum's that it may be a state of the vacuum. Some of its molecules are on no cation, and its levels depend on how those are turned, so they aren't compared.", "r²SCAN+rVV10": -1.465, "r²SCAN": -1.332, "PBEsol": -1.303, "LDA": -1.663, "one-shot HSE06": -1.165}, {"member": "5 × (H2O taken up) on each face", "note": "Some of its molecules are on no cation, and its levels depend on how those are turned, so they aren't compared.", "r²SCAN+rVV10": -1.316, "r²SCAN": -1.19, "PBEsol": -1.18, "LDA": -1.528, "one-shot HSE06": -1.032}], "agreement": {"margin": 0.03, "all methods": {"on_each_member's_sign": {"agree": 5, "disagree": 0}, "on_each_pair's_order": {"agree": 10, "disagree": 0}}, "r²SCAN against r²SCAN+rVV10": {"on_each_member's_sign": {"agree": 5, "disagree": 0}, "on_each_pair's_order": {"agree": 10, "disagree": 0}, "mean_difference": 0.125, "mean_absolute_difference_as_percent_of_the_mean_size": 7.0, "mean_absolute_difference_in_changes_between_members_as_percent_of_their_mean_size": 3.0}, "PBEsol against r²SCAN+rVV10": {"on_each_member's_sign": {"agree": 5, "disagree": 0}, "on_each_pair's_order": {"agree": 10, "disagree": 0}, "mean_difference": 0.211, "mean_absolute_difference_as_percent_of_the_mean_size": 11.8, "mean_absolute_difference_in_changes_between_members_as_percent_of_their_mean_size": 13.9}, "LDA against r²SCAN+rVV10": {"on_each_member's_sign": {"agree": 5, "disagree": 0}, "on_each_pair's_order": {"agree": 10, "disagree": 0}, "mean_difference": -0.128, "mean_absolute_difference_as_percent_of_the_mean_size": 7.2, "mean_absolute_difference_in_changes_between_members_as_percent_of_their_mean_size": 19.5}, "one-shot HSE06 against r²SCAN+rVV10": {"on_each_member's_sign": {"agree": 5, "disagree": 0}, "on_each_pair's_order": {"agree": 10, "disagree": 0}, "mean_difference": 0.283, "mean_absolute_difference_as_percent_of_the_mean_size": 15.9, "mean_absolute_difference_in_changes_between_members_as_percent_of_their_mean_size": 7.8}}}, {"quantity": "the mean surface energy of its two faces, against free HF at 0 K, in J/m²", "methods_and_checks": ["Single points, in VASP unless another code is named, on r²SCAN+rVV10 structures that the learned potential PET-MAD searched, at 0 K with static nuclei. One-shot HSE06 is HSE06's energy and levels on r²SCAN+rVV10's orbitals, without self-consistency. It hasn't been checked against measurements. A search with twice the effort, from another seed, found a lower form, by over 0.02 J/m², in 3 of 34 films with an ending or moved ions that keep their phase. The largest gain was 0.09 J/m², or 8% of their mean surface energy. The records give the forms so found, but a film with no such start may have missed as much."], "members": [{"member": "1 × (HF taken up) on each face", "r²SCAN+rVV10": 0.662, "r²SCAN": 0.462, "PBEsol": 0.439, "LDA": 0.53, "one-shot HSE06": 0.381}, {"member": "3 × (HF taken up) on each face", "r²SCAN+rVV10": -0.853, "r²SCAN": -0.958, "PBEsol": -0.862, "LDA": -1.053, "one-shot HSE06": -0.858}], "agreement": {"margin": 0.02, "all methods": {"on_each_member's_sign": {"agree": 2, "disagree": 0}, "on_each_pair's_order": {"agree": 1, "disagree": 0}}, "r²SCAN against r²SCAN+rVV10": {"on_each_member's_sign": {"agree": 2, "disagree": 0}, "on_each_pair's_order": {"agree": 1, "disagree": 0}, "mean_difference": -0.152, "mean_absolute_difference_as_percent_of_the_mean_size": 20.1, "mean_absolute_difference_in_changes_between_members_as_percent_of_their_mean_size": 6.3}, "PBEsol against r²SCAN+rVV10": {"on_each_member's_sign": {"agree": 2, "disagree": 0}, "on_each_pair's_order": {"agree": 1, "disagree": 0}, "mean_difference": -0.116, "mean_absolute_difference_as_percent_of_the_mean_size": 15.3, "mean_absolute_difference_in_changes_between_members_as_percent_of_their_mean_size": 14.1}, "LDA against r²SCAN+rVV10": {"on_each_member's_sign": {"agree": 2, "disagree": 0}, "on_each_pair's_order": {"agree": 1, "disagree": 0}, "mean_difference": -0.166, "mean_absolute_difference_as_percent_of_the_mean_size": 21.9, "mean_absolute_difference_in_changes_between_members_as_percent_of_their_mean_size": 4.5}, "one-shot HSE06 against r²SCAN+rVV10": {"on_each_member's_sign": {"agree": 2, "disagree": 0}, "on_each_pair's_order": {"agree": 1, "disagree": 0}, "mean_difference": -0.143, "mean_absolute_difference_as_percent_of_the_mean_size": 18.9, "mean_absolute_difference_in_changes_between_members_as_percent_of_their_mean_size": 18.2}}}, {"quantity": "the film's energy over the compound's usual crystal, against free HF at 0 K, in meV per cation", "methods_and_checks": ["Single points, in VASP unless another code is named, on r²SCAN+rVV10 structures that the learned potential PET-MAD searched, at 0 K with static nuclei. One-shot HSE06 is HSE06's energy and levels on r²SCAN+rVV10's orbitals, without self-consistency. It hasn't been checked against measurements. A search with twice the effort, from another seed, found a lower form, by over 0.02 J/m², in 3 of 34 films with an ending or moved ions that keep their phase. The largest gain was 0.09 J/m², or 8% of their mean surface energy. The records give the forms so found, but a film with no such start may have missed as much."], "members": [{"member": "1 × (HF taken up) on each face", "r²SCAN+rVV10": 192.4, "r²SCAN": 134.4, "PBEsol": 127.6, "LDA": 154.0, "one-shot HSE06": 110.9}, {"member": "3 × (HF taken up) on each face", "r²SCAN+rVV10": -247.9, "r²SCAN": -278.7, "PBEsol": -250.7, "LDA": -306.3, "one-shot HSE06": -249.4}], "agreement": {"margin": 3.0, "all methods": {"on_each_member's_sign": {"agree": 2, "disagree": 0}, "on_each_pair's_order": {"agree": 1, "disagree": 0}}, "r²SCAN against r²SCAN+rVV10": {"on_each_member's_sign": {"agree": 2, "disagree": 0}, "on_each_pair's_order": {"agree": 1, "disagree": 0}, "mean_difference": -44.4, "mean_absolute_difference_as_percent_of_the_mean_size": 20.2, "mean_absolute_difference_in_changes_between_members_as_percent_of_their_mean_size": 6.2}, "PBEsol against r²SCAN+rVV10": {"on_each_member's_sign": {"agree": 2, "disagree": 0}, "on_each_pair's_order": {"agree": 1, "disagree": 0}, "mean_difference": -33.8, "mean_absolute_difference_as_percent_of_the_mean_size": 15.4, "mean_absolute_difference_in_changes_between_members_as_percent_of_their_mean_size": 14.1}, "LDA against r²SCAN+rVV10": {"on_each_member's_sign": {"agree": 2, "disagree": 0}, "on_each_pair's_order": {"agree": 1, "disagree": 0}, "mean_difference": -48.4, "mean_absolute_difference_as_percent_of_the_mean_size": 22.0, "mean_absolute_difference_in_changes_between_members_as_percent_of_their_mean_size": 4.5}, "one-shot HSE06 against r²SCAN+rVV10": {"on_each_member's_sign": {"agree": 2, "disagree": 0}, "on_each_pair's_order": {"agree": 1, "disagree": 0}, "mean_difference": -41.5, "mean_absolute_difference_as_percent_of_the_mean_size": 18.9, "mean_absolute_difference_in_changes_between_members_as_percent_of_their_mean_size": 18.2}}}, {"quantity": "the energy of the change from the bare film, against free HF at 0 K, in eV for each (HF taken up)", "methods_and_checks": ["Single points, in VASP unless another code is named, on r²SCAN+rVV10 structures that the learned potential PET-MAD searched, at 0 K with static nuclei. One-shot HSE06 is HSE06's energy and levels on r²SCAN+rVV10's orbitals, without self-consistency. It hasn't been checked against measurements. A search with twice the effort, from another seed, found a lower form, by over 0.02 J/m², in 3 of 34 films with an ending or moved ions that keep their phase. The largest gain was 0.09 J/m², or 8% of their mean surface energy. The records give the forms so found, but a film with no such start may have missed as much."], "members": [{"member": "1 × (HF taken up) on each face", "r²SCAN+rVV10": -3.076, "r²SCAN": -3.0, "PBEsol": -2.781, "LDA": -3.03, "one-shot HSE06": -2.869}, {"member": "3 × (HF taken up) on each face", "r²SCAN+rVV10": -2.199, "r²SCAN": -2.102, "PBEsol": -1.936, "LDA": -2.238, "one-shot HSE06": -1.917}], "agreement": {"margin": 0.03, "all methods": {"on_each_member's_sign": {"agree": 2, "disagree": 0}, "on_each_pair's_order": {"agree": 1, "disagree": 0}}, "r²SCAN against r²SCAN+rVV10": {"on_each_member's_sign": {"agree": 2, "disagree": 0}, "on_each_pair's_order": {"agree": 1, "disagree": 0}, "mean_difference": 0.0865, "mean_absolute_difference_as_percent_of_the_mean_size": 3.3, "mean_absolute_difference_in_changes_between_members_as_percent_of_their_mean_size": 2.4}, "PBEsol against r²SCAN+rVV10": {"on_each_member's_sign": {"agree": 2, "disagree": 0}, "on_each_pair's_order": {"agree": 1, "disagree": 0}, "mean_difference": 0.279, "mean_absolute_difference_as_percent_of_the_mean_size": 10.6, "mean_absolute_difference_in_changes_between_members_as_percent_of_their_mean_size": 3.6}, "LDA against r²SCAN+rVV10": {"on_each_member's_sign": {"agree": 2, "disagree": 0}, "on_each_pair's_order": {"agree": 1, "disagree": 0}, "mean_difference": 0.0035, "mean_absolute_difference_as_percent_of_the_mean_size": 1.6, "mean_absolute_difference_in_changes_between_members_as_percent_of_their_mean_size": 9.7}, "one-shot HSE06 against r²SCAN+rVV10": {"on_each_member's_sign": {"agree": 2, "disagree": 0}, "on_each_pair's_order": {"agree": 1, "disagree": 0}, "mean_difference": 0.244, "mean_absolute_difference_as_percent_of_the_mean_size": 9.3, "mean_absolute_difference_in_changes_between_members_as_percent_of_their_mean_size": 8.6}}}, {"quantity": "the mean surface energy of its two faces, against free HCl at 0 K, in J/m²", "methods_and_checks": ["Single points, in VASP unless another code is named, on r²SCAN+rVV10 structures that the learned potential PET-MAD searched, at 0 K with static nuclei. One-shot HSE06 is HSE06's energy and levels on r²SCAN+rVV10's orbitals, without self-consistency. It hasn't been checked against measurements. A search with twice the effort, from another seed, found a lower form, by over 0.02 J/m², in 3 of 34 films with an ending or moved ions that keep their phase. The largest gain was 0.09 J/m², or 8% of their mean surface energy. The records give the forms so found, but a film with no such start may have missed as much."], "members": [{"member": "1 × (HCl taken up) on each face", "r²SCAN+rVV10": 0.701, "r²SCAN": 0.531, "PBEsol": 0.502, "LDA": 0.587, "one-shot HSE06": 0.436}, {"member": "3 × (HCl taken up) on each face", "note": "Some of its molecules are on no cation, and its levels depend on how those are turned, so they aren't compared.", "r²SCAN+rVV10": -0.22, "r²SCAN": -0.232, "PBEsol": -0.252, "LDA": -0.463, "one-shot HSE06": -0.194}], "agreement": {"margin": 0.02, "all methods": {"on_each_member's_sign": {"agree": 2, "disagree": 0}, "on_each_pair's_order": {"agree": 1, "disagree": 0}}, "r²SCAN against r²SCAN+rVV10": {"on_each_member's_sign": {"agree": 2, "disagree": 0}, "on_each_pair's_order": {"agree": 1, "disagree": 0}, "mean_difference": -0.091, "mean_absolute_difference_as_percent_of_the_mean_size": 19.8, "mean_absolute_difference_in_changes_between_members_as_percent_of_their_mean_size": 17.2}, "PBEsol against r²SCAN+rVV10": {"on_each_member's_sign": {"agree": 2, "disagree": 0}, "on_each_pair's_order": {"agree": 1, "disagree": 0}, "mean_difference": -0.115, "mean_absolute_difference_as_percent_of_the_mean_size": 25.1, "mean_absolute_difference_in_changes_between_members_as_percent_of_their_mean_size": 18.1}, "LDA against r²SCAN+rVV10": {"on_each_member's_sign": {"agree": 2, "disagree": 0}, "on_each_pair's_order": {"agree": 1, "disagree": 0}, "mean_difference": -0.178, "mean_absolute_difference_as_percent_of_the_mean_size": 38.8, "mean_absolute_difference_in_changes_between_members_as_percent_of_their_mean_size": 14.0}, "one-shot HSE06 against r²SCAN+rVV10": {"on_each_member's_sign": {"agree": 2, "disagree": 0}, "on_each_pair's_order": {"agree": 1, "disagree": 0}, "mean_difference": -0.119, "mean_absolute_difference_as_percent_of_the_mean_size": 31.6, "mean_absolute_difference_in_changes_between_members_as_percent_of_their_mean_size": 31.6}}}, {"quantity": "the film's energy over the compound's usual crystal, against free HCl at 0 K, in meV per cation", "methods_and_checks": ["Single points, in VASP unless another code is named, on r²SCAN+rVV10 structures that the learned potential PET-MAD searched, at 0 K with static nuclei. One-shot HSE06 is HSE06's energy and levels on r²SCAN+rVV10's orbitals, without self-consistency. It hasn't been checked against measurements. A search with twice the effort, from another seed, found a lower form, by over 0.02 J/m², in 3 of 34 films with an ending or moved ions that keep their phase. The largest gain was 0.09 J/m², or 8% of their mean surface energy. The records give the forms so found, but a film with no such start may have missed as much."], "members": [{"member": "1 × (HCl taken up) on each face", "r²SCAN+rVV10": 203.8, "r²SCAN": 154.3, "PBEsol": 146.1, "LDA": 170.6, "one-shot HSE06": 126.8}, {"member": "3 × (HCl taken up) on each face", "note": "Some of its molecules are on no cation, and its levels depend on how those are turned, so they aren't compared.", "r²SCAN+rVV10": -63.9, "r²SCAN": -67.5, "PBEsol": -73.4, "LDA": -134.6, "one-shot HSE06": -56.4}], "agreement": {"margin": 3.0, "all methods": {"on_each_member's_sign": {"agree": 2, "disagree": 0}, "on_each_pair's_order": {"agree": 1, "disagree": 0}}, "r²SCAN against r²SCAN+rVV10": {"on_each_member's_sign": {"agree": 2, "disagree": 0}, "on_each_pair's_order": {"agree": 1, "disagree": 0}, "mean_difference": -26.6, "mean_absolute_difference_as_percent_of_the_mean_size": 19.8, "mean_absolute_difference_in_changes_between_members_as_percent_of_their_mean_size": 17.1}, "PBEsol against r²SCAN+rVV10": {"on_each_member's_sign": {"agree": 2, "disagree": 0}, "on_each_pair's_order": {"agree": 1, "disagree": 0}, "mean_difference": -33.6, "mean_absolute_difference_as_percent_of_the_mean_size": 25.1, "mean_absolute_difference_in_changes_between_members_as_percent_of_their_mean_size": 18.0}, "LDA against r²SCAN+rVV10": {"on_each_member's_sign": {"agree": 2, "disagree": 0}, "on_each_pair's_order": {"agree": 1, "disagree": 0}, "mean_difference": -52.0, "mean_absolute_difference_as_percent_of_the_mean_size": 38.8, "mean_absolute_difference_in_changes_between_members_as_percent_of_their_mean_size": 14.0}, "one-shot HSE06 against r²SCAN+rVV10": {"on_each_member's_sign": {"agree": 2, "disagree": 0}, "on_each_pair's_order": {"agree": 1, "disagree": 0}, "mean_difference": -34.8, "mean_absolute_difference_as_percent_of_the_mean_size": 31.6, "mean_absolute_difference_in_changes_between_members_as_percent_of_their_mean_size": 31.6}}}, {"quantity": "the energy of the change from the bare film, against free HCl at 0 K, in eV for each (HCl taken up)", "methods_and_checks": ["Single points, in VASP unless another code is named, on r²SCAN+rVV10 structures that the learned potential PET-MAD searched, at 0 K with static nuclei. One-shot HSE06 is HSE06's energy and levels on r²SCAN+rVV10's orbitals, without self-consistency. It hasn't been checked against measurements. A search with twice the effort, from another seed, found a lower form, by over 0.02 J/m², in 3 of 34 films with an ending or moved ions that keep their phase. The largest gain was 0.09 J/m², or 8% of their mean surface energy. The records give the forms so found, but a film with no such start may have missed as much."], "members": [{"member": "1 × (HCl taken up) on each face", "r²SCAN+rVV10": -2.985, "r²SCAN": -2.841, "PBEsol": -2.633, "LDA": -2.898, "one-shot HSE06": -2.741}, {"member": "3 × (HCl taken up) on each face", "note": "Some of its molecules are on no cation, and its levels depend on how those are turned, so they aren't compared.", "r²SCAN+rVV10": -1.709, "r²SCAN": -1.538, "PBEsol": -1.463, "LDA": -1.78, "one-shot HSE06": -1.402}], "agreement": {"margin": 0.03, "all methods": {"on_each_member's_sign": {"agree": 2, "disagree": 0}, "on_each_pair's_order": {"agree": 1, "disagree": 0}}, "r²SCAN against r²SCAN+rVV10": {"on_each_member's_sign": {"agree": 2, "disagree": 0}, "on_each_pair's_order": {"agree": 1, "disagree": 0}, "mean_difference": 0.157, "mean_absolute_difference_as_percent_of_the_mean_size": 6.7, "mean_absolute_difference_in_changes_between_members_as_percent_of_their_mean_size": 2.1}, "PBEsol against r²SCAN+rVV10": {"on_each_member's_sign": {"agree": 2, "disagree": 0}, "on_each_pair's_order": {"agree": 1, "disagree": 0}, "mean_difference": 0.299, "mean_absolute_difference_as_percent_of_the_mean_size": 12.7, "mean_absolute_difference_in_changes_between_members_as_percent_of_their_mean_size": 8.3}, "LDA against r²SCAN+rVV10": {"on_each_member's_sign": {"agree": 2, "disagree": 0}, "on_each_pair's_order": {"agree": 1, "disagree": 0}, "mean_difference": 0.008, "mean_absolute_difference_as_percent_of_the_mean_size": 3.4, "mean_absolute_difference_in_changes_between_members_as_percent_of_their_mean_size": 12.4}, "one-shot HSE06 against r²SCAN+rVV10": {"on_each_member's_sign": {"agree": 2, "disagree": 0}, "on_each_pair's_order": {"agree": 1, "disagree": 0}, "mean_difference": 0.275, "mean_absolute_difference_as_percent_of_the_mean_size": 11.7, "mean_absolute_difference_in_changes_between_members_as_percent_of_their_mean_size": 4.9}}}, {"quantity": "the mean surface energy of its two faces, against free NH3 at 0 K, in J/m²", "methods_and_checks": ["Single points, in VASP unless another code is named, on r²SCAN+rVV10 structures that the learned potential PET-MAD searched, at 0 K with static nuclei. One-shot HSE06 is HSE06's energy and levels on r²SCAN+rVV10's orbitals, without self-consistency. r²SCAN+rVV10's adsorption energies of water, with no vibrations, against 10 heats measured on oxides' powders: 39% off on average (our mark is 25%), and 10 are too large in size; the changes between them are 59% off (mark 50%), and 26 of 33 go the right way. This missed our marks. r²SCAN+rVV10's adsorption energies of water and ammonia, with no vibrations, against 6 from thermal desorption off single faces of TiO2 and MgO: 24% off on average (our mark is 25%), and 5 are too large in size; the changes between them are 40% off (mark 50%), and 6 of 6 go the right way. This met our marks. r²SCAN+rVV10's surface energies with water, against 7 measured on powders: 62% off on average (our mark is 25%), and 0 are too large in size; the changes between them are 92% off (mark 50%), and 13 of 17 go the right way. This missed our marks. A search with twice the effort, from another seed, found a lower form, by over 0.02 J/m², in 3 of 34 films with an ending or moved ions that keep their phase. The largest gain was 0.09 J/m², or 8% of their mean surface energy. The records give the forms so found, but a film with no such start may have missed as much."], "members": [{"member": "1 × (NH3 taken up) on each face", "r²SCAN+rVV10": 1.147, "r²SCAN": 0.975, "PBEsol": 0.896, "LDA": 0.964, "one-shot HSE06": 0.872}, {"member": "3 × (NH3 taken up) on each face", "r²SCAN+rVV10": 0.341, "r²SCAN": 0.336, "PBEsol": 0.244, "LDA": -0.02, "one-shot HSE06": 0.423}], "agreement": {"margin": 0.02, "all methods": {"on_each_member's_sign": {"agree": 1, "disagree": 0, "too_close_to_tell": 1}, "on_each_pair's_order": {"agree": 1, "disagree": 0}}, "r²SCAN against r²SCAN+rVV10": {"on_each_member's_sign": {"agree": 2, "disagree": 0}, "on_each_pair's_order": {"agree": 1, "disagree": 0}, "mean_difference": -0.0885, "mean_absolute_difference_as_percent_of_the_mean_size": 11.9, "mean_absolute_difference_in_changes_between_members_as_percent_of_their_mean_size": 20.7}, "PBEsol against r²SCAN+rVV10": {"on_each_member's_sign": {"agree": 2, "disagree": 0}, "on_each_pair's_order": {"agree": 1, "disagree": 0}, "mean_difference": -0.174, "mean_absolute_difference_as_percent_of_the_mean_size": 23.4, "mean_absolute_difference_in_changes_between_members_as_percent_of_their_mean_size": 19.1}, "LDA against r²SCAN+rVV10": {"on_each_member's_sign": {"agree": 1, "disagree": 0, "too_close_to_tell": 1}, "on_each_pair's_order": {"agree": 1, "disagree": 0}, "mean_difference": -0.272, "mean_absolute_difference_as_percent_of_the_mean_size": 36.6, "mean_absolute_difference_in_changes_between_members_as_percent_of_their_mean_size": 22.1}, "one-shot HSE06 against r²SCAN+rVV10": {"on_each_member's_sign": {"agree": 2, "disagree": 0}, "on_each_pair's_order": {"agree": 1, "disagree": 0}, "mean_difference": -0.0965, "mean_absolute_difference_as_percent_of_the_mean_size": 24.0, "mean_absolute_difference_in_changes_between_members_as_percent_of_their_mean_size": 44.3}}}, {"quantity": "the film's energy over the compound's usual crystal, against free NH3 at 0 K, in meV per cation", "methods_and_checks": ["Single points, in VASP unless another code is named, on r²SCAN+rVV10 structures that the learned potential PET-MAD searched, at 0 K with static nuclei. One-shot HSE06 is HSE06's energy and levels on r²SCAN+rVV10's orbitals, without self-consistency. r²SCAN+rVV10's adsorption energies of water, with no vibrations, against 10 heats measured on oxides' powders: 39% off on average (our mark is 25%), and 10 are too large in size; the changes between them are 59% off (mark 50%), and 26 of 33 go the right way. This missed our marks. r²SCAN+rVV10's adsorption energies of water and ammonia, with no vibrations, against 6 from thermal desorption off single faces of TiO2 and MgO: 24% off on average (our mark is 25%), and 5 are too large in size; the changes between them are 40% off (mark 50%), and 6 of 6 go the right way. This met our marks. r²SCAN+rVV10's surface energies with water, against 7 measured on powders: 62% off on average (our mark is 25%), and 0 are too large in size; the changes between them are 92% off (mark 50%), and 13 of 17 go the right way. This missed our marks. A search with twice the effort, from another seed, found a lower form, by over 0.02 J/m², in 3 of 34 films with an ending or moved ions that keep their phase. The largest gain was 0.09 J/m², or 8% of their mean surface energy. The records give the forms so found, but a film with no such start may have missed as much."], "members": [{"member": "1 × (NH3 taken up) on each face", "r²SCAN+rVV10": 333.5, "r²SCAN": 283.5, "PBEsol": 260.5, "LDA": 280.3, "one-shot HSE06": 253.4}, {"member": "3 × (NH3 taken up) on each face", "r²SCAN+rVV10": 99.3, "r²SCAN": 97.8, "PBEsol": 70.9, "LDA": -5.8, "one-shot HSE06": 122.9}], "agreement": {"margin": 3.0, "all methods": {"on_each_member's_sign": {"agree": 1, "disagree": 1}, "on_each_pair's_order": {"agree": 1, "disagree": 0}}, "r²SCAN against r²SCAN+rVV10": {"on_each_member's_sign": {"agree": 2, "disagree": 0}, "on_each_pair's_order": {"agree": 1, "disagree": 0}, "mean_difference": -25.8, "mean_absolute_difference_as_percent_of_the_mean_size": 11.9, "mean_absolute_difference_in_changes_between_members_as_percent_of_their_mean_size": 20.7}, "PBEsol against r²SCAN+rVV10": {"on_each_member's_sign": {"agree": 2, "disagree": 0}, "on_each_pair's_order": {"agree": 1, "disagree": 0}, "mean_difference": -50.7, "mean_absolute_difference_as_percent_of_the_mean_size": 23.4, "mean_absolute_difference_in_changes_between_members_as_percent_of_their_mean_size": 19.0}, "LDA against r²SCAN+rVV10": {"on_each_member's_sign": {"agree": 1, "disagree": 1}, "on_each_pair's_order": {"agree": 1, "disagree": 0}, "mean_difference": -79.1, "mean_absolute_difference_as_percent_of_the_mean_size": 36.6, "mean_absolute_difference_in_changes_between_members_as_percent_of_their_mean_size": 22.2}, "one-shot HSE06 against r²SCAN+rVV10": {"on_each_member's_sign": {"agree": 2, "disagree": 0}, "on_each_pair's_order": {"agree": 1, "disagree": 0}, "mean_difference": -28.2, "mean_absolute_difference_as_percent_of_the_mean_size": 24.0, "mean_absolute_difference_in_changes_between_members_as_percent_of_their_mean_size": 44.3}}}, {"quantity": "the energy of the change from the bare film, against free NH3 at 0 K, in eV for each (NH3 taken up)", "methods_and_checks": ["Single points, in VASP unless another code is named, on r²SCAN+rVV10 structures that the learned potential PET-MAD searched, at 0 K with static nuclei. One-shot HSE06 is HSE06's energy and levels on r²SCAN+rVV10's orbitals, without self-consistency. r²SCAN+rVV10's adsorption energies of water, with no vibrations, against 10 heats measured on oxides' powders: 39% off on average (our mark is 25%), and 10 are too large in size; the changes between them are 59% off (mark 50%), and 26 of 33 go the right way. This missed our marks. r²SCAN+rVV10's adsorption energies of water and ammonia, with no vibrations, against 6 from thermal desorption off single faces of TiO2 and MgO: 24% off on average (our mark is 25%), and 5 are too large in size; the changes between them are 40% off (mark 50%), and 6 of 6 go the right way. This met our marks. r²SCAN+rVV10's surface energies with water, against 7 measured on powders: 62% off on average (our mark is 25%), and 0 are too large in size; the changes between them are 92% off (mark 50%), and 13 of 17 go the right way. This missed our marks. A search with twice the effort, from another seed, found a lower form, by over 0.02 J/m², in 3 of 34 films with an ending or moved ions that keep their phase. The largest gain was 0.09 J/m², or 8% of their mean surface energy. The records give the forms so found, but a film with no such start may have missed as much."], "members": [{"member": "1 × (NH3 taken up) on each face", "r²SCAN+rVV10": -1.947, "r²SCAN": -1.808, "PBEsol": -1.718, "LDA": -2.021, "one-shot HSE06": -1.728}, {"member": "3 × (NH3 taken up) on each face", "r²SCAN+rVV10": -1.274, "r²SCAN": -1.098, "PBEsol": -1.078, "LDA": -1.436, "one-shot HSE06": -0.924}], "agreement": {"margin": 0.03, "all methods": {"on_each_member's_sign": {"agree": 2, "disagree": 0}, "on_each_pair's_order": {"agree": 1, "disagree": 0}}, "r²SCAN against r²SCAN+rVV10": {"on_each_member's_sign": {"agree": 2, "disagree": 0}, "on_each_pair's_order": {"agree": 1, "disagree": 0}, "mean_difference": 0.157, "mean_absolute_difference_as_percent_of_the_mean_size": 9.8, "mean_absolute_difference_in_changes_between_members_as_percent_of_their_mean_size": 5.5}, "PBEsol against r²SCAN+rVV10": {"on_each_member's_sign": {"agree": 2, "disagree": 0}, "on_each_pair's_order": {"agree": 1, "disagree": 0}, "mean_difference": 0.213, "mean_absolute_difference_as_percent_of_the_mean_size": 13.2, "mean_absolute_difference_in_changes_between_members_as_percent_of_their_mean_size": 4.9}, "LDA against r²SCAN+rVV10": {"on_each_member's_sign": {"agree": 2, "disagree": 0}, "on_each_pair's_order": {"agree": 1, "disagree": 0}, "mean_difference": -0.118, "mean_absolute_difference_as_percent_of_the_mean_size": 7.3, "mean_absolute_difference_in_changes_between_members_as_percent_of_their_mean_size": 13.1}, "one-shot HSE06 against r²SCAN+rVV10": {"on_each_member's_sign": {"agree": 2, "disagree": 0}, "on_each_pair's_order": {"agree": 1, "disagree": 0}, "mean_difference": 0.285, "mean_absolute_difference_as_percent_of_the_mean_size": 17.7, "mean_absolute_difference_in_changes_between_members_as_percent_of_their_mean_size": 19.5}}}, {"quantity": "the mean surface energy of its two faces, against free HF and H2O at 0 K, in J/m²", "methods_and_checks": ["Single points, in VASP unless another code is named, on r²SCAN+rVV10 structures that the learned potential PET-MAD searched, at 0 K with static nuclei. One-shot HSE06 is HSE06's energy and levels on r²SCAN+rVV10's orbitals, without self-consistency. It hasn't been checked against measurements. A search with twice the effort, from another seed, found a lower form, by over 0.02 J/m², in 3 of 34 films with an ending or moved ions that keep their phase. The largest gain was 0.09 J/m², or 8% of their mean surface energy. The records give the forms so found, but a film with no such start may have missed as much."], "members": [{"member": "1 × (O replaced by 2 F) on each face", "r²SCAN+rVV10": 0.493, "r²SCAN": 0.275, "PBEsol": 0.28, "LDA": 0.395, "one-shot HSE06": 0.202}, {"member": "2 × (O replaced by 2 F) on each face", "r²SCAN+rVV10": -0.311, "r²SCAN": -0.507, "PBEsol": -0.398, "LDA": -0.376, "one-shot HSE06": -0.482}, {"member": "3 × (O replaced by 2 F) on each face", "note": "It lies on another cut of the crystal than the one that breaks the fewest bonds, on which it ended higher or left its phase. Its cut leaves part of a rumpled layer on each face, so each of its layers here joins parts of two. Like films may lie on either cut, and a difference between them can be mainly due to that. The bare film that its change counts from lies on another cut of the crystal, so that change includes rearranging the film from one cut to the other. Its cut leaves two unlike faces.", "r²SCAN+rVV10": -1.037, "r²SCAN": -1.202, "PBEsol": -0.988, "LDA": -1.088, "one-shot HSE06": -1.061}], "agreement": {"margin": 0.02, "all methods": {"on_each_member's_sign": {"agree": 3, "disagree": 0}, "on_each_pair's_order": {"agree": 3, "disagree": 0}}, "r²SCAN against r²SCAN+rVV10": {"on_each_member's_sign": {"agree": 3, "disagree": 0}, "on_each_pair's_order": {"agree": 3, "disagree": 0}, "mean_difference": -0.193, "mean_absolute_difference_as_percent_of_the_mean_size": 31.5, "mean_absolute_difference_in_changes_between_members_as_percent_of_their_mean_size": 3.5}, "PBEsol against r²SCAN+rVV10": {"on_each_member's_sign": {"agree": 3, "disagree": 0}, "on_each_pair's_order": {"agree": 3, "disagree": 0}, "mean_difference": -0.0837, "mean_absolute_difference_as_percent_of_the_mean_size": 19.0, "mean_absolute_difference_in_changes_between_members_as_percent_of_their_mean_size": 17.1}, "LDA against r²SCAN+rVV10": {"on_each_member's_sign": {"agree": 3, "disagree": 0}, "on_each_pair's_order": {"agree": 3, "disagree": 0}, "mean_difference": -0.0713, "mean_absolute_difference_as_percent_of_the_mean_size": 11.6, "mean_absolute_difference_in_changes_between_members_as_percent_of_their_mean_size": 3.1}, "one-shot HSE06 against r²SCAN+rVV10": {"on_each_member's_sign": {"agree": 3, "disagree": 0}, "on_each_pair's_order": {"agree": 3, "disagree": 0}, "mean_difference": -0.162, "mean_absolute_difference_as_percent_of_the_mean_size": 26.4, "mean_absolute_difference_in_changes_between_members_as_percent_of_their_mean_size": 17.5}}}, {"quantity": "the film's energy over the compound's usual crystal, against free HF and H2O at 0 K, in meV per cation", "methods_and_checks": ["Single points, in VASP unless another code is named, on r²SCAN+rVV10 structures that the learned potential PET-MAD searched, at 0 K with static nuclei. One-shot HSE06 is HSE06's energy and levels on r²SCAN+rVV10's orbitals, without self-consistency. It hasn't been checked against measurements. A search with twice the effort, from another seed, found a lower form, by over 0.02 J/m², in 3 of 34 films with an ending or moved ions that keep their phase. The largest gain was 0.09 J/m², or 8% of their mean surface energy. The records give the forms so found, but a film with no such start may have missed as much."], "members": [{"member": "1 × (O replaced by 2 F) on each face", "r²SCAN+rVV10": 143.4, "r²SCAN": 79.9, "PBEsol": 81.6, "LDA": 114.8, "one-shot HSE06": 58.6}, {"member": "2 × (O replaced by 2 F) on each face", "r²SCAN+rVV10": -90.5, "r²SCAN": -147.3, "PBEsol": -115.7, "LDA": -109.4, "one-shot HSE06": -140.2}, {"member": "3 × (O replaced by 2 F) on each face", "note": "It lies on another cut of the crystal than the one that breaks the fewest bonds, on which it ended higher or left its phase. Its cut leaves part of a rumpled layer on each face, so each of its layers here joins parts of two. Like films may lie on either cut, and a difference between them can be mainly due to that. The bare film that its change counts from lies on another cut of the crystal, so that change includes rearranging the film from one cut to the other. Its cut leaves two unlike faces.", "r²SCAN+rVV10": -301.5, "r²SCAN": -349.4, "PBEsol": -287.3, "LDA": -316.4, "one-shot HSE06": -308.5}], "agreement": {"margin": 3.0, "all methods": {"on_each_member's_sign": {"agree": 3, "disagree": 0}, "on_each_pair's_order": {"agree": 3, "disagree": 0}}, "r²SCAN against r²SCAN+rVV10": {"on_each_member's_sign": {"agree": 3, "disagree": 0}, "on_each_pair's_order": {"agree": 3, "disagree": 0}, "mean_difference": -56.1, "mean_absolute_difference_as_percent_of_the_mean_size": 31.4, "mean_absolute_difference_in_changes_between_members_as_percent_of_their_mean_size": 3.5}, "PBEsol against r²SCAN+rVV10": {"on_each_member's_sign": {"agree": 3, "disagree": 0}, "on_each_pair's_order": {"agree": 3, "disagree": 0}, "mean_difference": -24.3, "mean_absolute_difference_as_percent_of_the_mean_size": 18.9, "mean_absolute_difference_in_changes_between_members_as_percent_of_their_mean_size": 17.1}, "LDA against r²SCAN+rVV10": {"on_each_member's_sign": {"agree": 3, "disagree": 0}, "on_each_pair's_order": {"agree": 3, "disagree": 0}, "mean_difference": -20.8, "mean_absolute_difference_as_percent_of_the_mean_size": 11.7, "mean_absolute_difference_in_changes_between_members_as_percent_of_their_mean_size": 3.1}, "one-shot HSE06 against r²SCAN+rVV10": {"on_each_member's_sign": {"agree": 3, "disagree": 0}, "on_each_pair's_order": {"agree": 3, "disagree": 0}, "mean_difference": -47.2, "mean_absolute_difference_as_percent_of_the_mean_size": 26.4, "mean_absolute_difference_in_changes_between_members_as_percent_of_their_mean_size": 17.5}}}, {"quantity": "the energy of the change from the bare film, against free HF and H2O at 0 K, in eV for each (O replaced by 2 F)", "methods_and_checks": ["Single points, in VASP unless another code is named, on r²SCAN+rVV10 structures that the learned potential PET-MAD searched, at 0 K with static nuclei. One-shot HSE06 is HSE06's energy and levels on r²SCAN+rVV10's orbitals, without self-consistency. It hasn't been checked against measurements. A search with twice the effort, from another seed, found a lower form, by over 0.02 J/m², in 3 of 34 films with an ending or moved ions that keep their phase. The largest gain was 0.09 J/m², or 8% of their mean surface energy. The records give the forms so found, but a film with no such start may have missed as much."], "members": [{"member": "1 × (O replaced by 2 F) on each face", "r²SCAN+rVV10": -3.468, "r²SCAN": -3.436, "PBEsol": -3.149, "LDA": -3.345, "one-shot HSE06": -3.287}, {"member": "2 × (O replaced by 2 F) on each face", "r²SCAN+rVV10": -2.67, "r²SCAN": -2.627, "PBEsol": -2.364, "LDA": -2.569, "one-shot HSE06": -2.439}, {"member": "3 × (O replaced by 2 F) on each face", "note": "It lies on another cut of the crystal than the one that breaks the fewest bonds, on which it ended higher or left its phase. Its cut leaves part of a rumpled layer on each face, so each of its layers here joins parts of two. Like films may lie on either cut, and a difference between them can be mainly due to that. The bare film that its change counts from lies on another cut of the crystal, so that change includes rearranging the film from one cut to the other. Its cut leaves two unlike faces.", "r²SCAN+rVV10": -2.342, "r²SCAN": -2.29, "PBEsol": -2.034, "LDA": -2.265, "one-shot HSE06": -2.075}], "agreement": {"margin": 0.03, "all methods": {"on_each_member's_sign": {"agree": 3, "disagree": 0}, "on_each_pair's_order": {"agree": 3, "disagree": 0}}, "r²SCAN against r²SCAN+rVV10": {"on_each_member's_sign": {"agree": 3, "disagree": 0}, "on_each_pair's_order": {"agree": 3, "disagree": 0}, "mean_difference": 0.0423, "mean_absolute_difference_as_percent_of_the_mean_size": 1.5, "mean_absolute_difference_in_changes_between_members_as_percent_of_their_mean_size": 1.8}, "PBEsol against r²SCAN+rVV10": {"on_each_member's_sign": {"agree": 3, "disagree": 0}, "on_each_pair's_order": {"agree": 3, "disagree": 0}, "mean_difference": 0.311, "mean_absolute_difference_as_percent_of_the_mean_size": 11.0, "mean_absolute_difference_in_changes_between_members_as_percent_of_their_mean_size": 1.2}, "LDA against r²SCAN+rVV10": {"on_each_member's_sign": {"agree": 3, "disagree": 0}, "on_each_pair's_order": {"agree": 3, "disagree": 0}, "mean_difference": 0.1, "mean_absolute_difference_as_percent_of_the_mean_size": 3.5, "mean_absolute_difference_in_changes_between_members_as_percent_of_their_mean_size": 4.1}, "one-shot HSE06 against r²SCAN+rVV10": {"on_each_member's_sign": {"agree": 3, "disagree": 0}, "on_each_pair's_order": {"agree": 3, "disagree": 0}, "mean_difference": 0.226, "mean_absolute_difference_as_percent_of_the_mean_size": 8.0, "mean_absolute_difference_in_changes_between_members_as_percent_of_their_mean_size": 7.6}}}, {"quantity": "the mean surface energy of its two faces, against free NH3 and H2O at 0 K, in J/m²", "methods_and_checks": ["Single points, in VASP unless another code is named, on r²SCAN+rVV10 structures that the learned potential PET-MAD searched, at 0 K with static nuclei. One-shot HSE06 is HSE06's energy and levels on r²SCAN+rVV10's orbitals, without self-consistency. It hasn't been checked against measurements. A search with twice the effort, from another seed, found a lower form, by over 0.02 J/m², in 3 of 34 films with an ending or moved ions that keep their phase. The largest gain was 0.09 J/m², or 8% of their mean surface energy. The records give the forms so found, but a film with no such start may have missed as much."], "members": [{"member": "1 × (O replaced by NH) on each face", "r²SCAN+rVV10": 2.403, "r²SCAN": 2.187, "PBEsol": 2.032, "LDA": 2.241, "one-shot HSE06": 2.017, "HSE06": 2.013}, {"member": "3 × (O replaced by NH) on each face", "r²SCAN+rVV10": 3.178, "r²SCAN": 2.99, "PBEsol": 2.719, "LDA": 2.915, "one-shot HSE06": 2.743, "HSE06": 2.737}, {"member": "1 × (3 O replaced by 2 N) on each face", "r²SCAN+rVV10": 4.137, "r²SCAN": 3.86, "PBEsol": 3.508, "LDA": 3.887, "one-shot HSE06": 3.513, "HSE06": 3.504}], "agreement": {"margin": 0.02, "all methods": {"on_each_member's_sign": {"agree": 3, "disagree": 0}, "on_each_pair's_order": {"agree": 3, "disagree": 0}}, "r²SCAN against r²SCAN+rVV10": {"on_each_member's_sign": {"agree": 3, "disagree": 0}, "on_each_pair's_order": {"agree": 3, "disagree": 0}, "mean_difference": -0.227, "mean_absolute_difference_as_percent_of_the_mean_size": 7.0, "mean_absolute_difference_in_changes_between_members_as_percent_of_their_mean_size": 5.1}, "PBEsol against r²SCAN+rVV10": {"on_each_member's_sign": {"agree": 3, "disagree": 0}, "on_each_pair's_order": {"agree": 3, "disagree": 0}, "mean_difference": -0.486, "mean_absolute_difference_as_percent_of_the_mean_size": 15.0, "mean_absolute_difference_in_changes_between_members_as_percent_of_their_mean_size": 14.9}, "LDA against r²SCAN+rVV10": {"on_each_member's_sign": {"agree": 3, "disagree": 0}, "on_each_pair's_order": {"agree": 3, "disagree": 0}, "mean_difference": -0.225, "mean_absolute_difference_as_percent_of_the_mean_size": 6.9, "mean_absolute_difference_in_changes_between_members_as_percent_of_their_mean_size": 5.8}, "one-shot HSE06 against r²SCAN+rVV10": {"on_each_member's_sign": {"agree": 3, "disagree": 0}, "on_each_pair's_order": {"agree": 3, "disagree": 0}, "mean_difference": -0.482, "mean_absolute_difference_as_percent_of_the_mean_size": 14.9, "mean_absolute_difference_in_changes_between_members_as_percent_of_their_mean_size": 13.7}, "HSE06 against r²SCAN+rVV10": {"on_each_member's_sign": {"agree": 3, "disagree": 0}, "on_each_pair's_order": {"agree": 3, "disagree": 0}, "mean_difference": -0.488, "mean_absolute_difference_as_percent_of_the_mean_size": 15.1, "mean_absolute_difference_in_changes_between_members_as_percent_of_their_mean_size": 14.0}}}, {"quantity": "the film's energy over the compound's usual crystal, against free NH3 and H2O at 0 K, in meV per cation", "methods_and_checks": ["Single points, in VASP unless another code is named, on r²SCAN+rVV10 structures that the learned potential PET-MAD searched, at 0 K with static nuclei. One-shot HSE06 is HSE06's energy and levels on r²SCAN+rVV10's orbitals, without self-consistency. It hasn't been checked against measurements. A search with twice the effort, from another seed, found a lower form, by over 0.02 J/m², in 3 of 34 films with an ending or moved ions that keep their phase. The largest gain was 0.09 J/m², or 8% of their mean surface energy. The records give the forms so found, but a film with no such start may have missed as much."], "members": [{"member": "1 × (O replaced by NH) on each face", "r²SCAN+rVV10": 698.9, "r²SCAN": 635.9, "PBEsol": 590.9, "LDA": 651.7, "one-shot HSE06": 586.6, "HSE06": 585.4}, {"member": "3 × (O replaced by NH) on each face", "r²SCAN+rVV10": 924.3, "r²SCAN": 869.6, "PBEsol": 790.7, "LDA": 847.8, "one-shot HSE06": 797.6, "HSE06": 795.8}, {"member": "1 × (3 O replaced by 2 N) on each face", "r²SCAN+rVV10": 1203.1, "r²SCAN": 1122.4, "PBEsol": 1020.0, "LDA": 1130.3, "one-shot HSE06": 1021.7, "HSE06": 1018.9}], "agreement": {"margin": 3.0, "all methods": {"on_each_member's_sign": {"agree": 3, "disagree": 0}, "on_each_pair's_order": {"agree": 3, "disagree": 0}}, "r²SCAN against r²SCAN+rVV10": {"on_each_member's_sign": {"agree": 3, "disagree": 0}, "on_each_pair's_order": {"agree": 3, "disagree": 0}, "mean_difference": -66.1, "mean_absolute_difference_as_percent_of_the_mean_size": 7.0, "mean_absolute_difference_in_changes_between_members_as_percent_of_their_mean_size": 5.2}, "PBEsol against r²SCAN+rVV10": {"on_each_member's_sign": {"agree": 3, "disagree": 0}, "on_each_pair's_order": {"agree": 3, "disagree": 0}, "mean_difference": -142.0, "mean_absolute_difference_as_percent_of_the_mean_size": 15.0, "mean_absolute_difference_in_changes_between_members_as_percent_of_their_mean_size": 14.9}, "LDA against r²SCAN+rVV10": {"on_each_member's_sign": {"agree": 3, "disagree": 0}, "on_each_pair's_order": {"agree": 3, "disagree": 0}, "mean_difference": -65.5, "mean_absolute_difference_as_percent_of_the_mean_size": 7.0, "mean_absolute_difference_in_changes_between_members_as_percent_of_their_mean_size": 5.8}, "one-shot HSE06 against r²SCAN+rVV10": {"on_each_member's_sign": {"agree": 3, "disagree": 0}, "on_each_pair's_order": {"agree": 3, "disagree": 0}, "mean_difference": -140.0, "mean_absolute_difference_as_percent_of_the_mean_size": 14.9, "mean_absolute_difference_in_changes_between_members_as_percent_of_their_mean_size": 13.7}, "HSE06 against r²SCAN+rVV10": {"on_each_member's_sign": {"agree": 3, "disagree": 0}, "on_each_pair's_order": {"agree": 3, "disagree": 0}, "mean_difference": -142.0, "mean_absolute_difference_as_percent_of_the_mean_size": 15.1, "mean_absolute_difference_in_changes_between_members_as_percent_of_their_mean_size": 14.0}}}, {"quantity": "the energy of the change from the bare film, against free NH3 and H2O at 0 K, in eV for each (O replaced by NH)", "methods_and_checks": ["Single points, in VASP unless another code is named, on r²SCAN+rVV10 structures that the learned potential PET-MAD searched, at 0 K with static nuclei. One-shot HSE06 is HSE06's energy and levels on r²SCAN+rVV10's orbitals, without self-consistency. It hasn't been checked against measurements. A search with twice the effort, from another seed, found a lower form, by over 0.02 J/m², in 3 of 34 films with an ending or moved ions that keep their phase. The largest gain was 0.09 J/m², or 8% of their mean surface energy. The records give the forms so found, but a film with no such start may have missed as much."], "members": [{"member": "1 × (O replaced by NH) on each face", "r²SCAN+rVV10": 0.976, "r²SCAN": 1.012, "PBEsol": 0.925, "LDA": 0.951, "one-shot HSE06": 0.937, "HSE06": 0.938}, {"member": "3 × (O replaced by NH) on each face", "r²SCAN+rVV10": 0.926, "r²SCAN": 0.96, "PBEsol": 0.841, "LDA": 0.84, "one-shot HSE06": 0.875, "HSE06": 0.874}], "agreement": {"margin": 0.03, "all methods": {"on_each_member's_sign": {"agree": 2, "disagree": 0}, "on_each_pair's_order": {"agree": 1, "disagree": 0}}, "r²SCAN against r²SCAN+rVV10": {"on_each_member's_sign": {"agree": 2, "disagree": 0}, "on_each_pair's_order": {"agree": 1, "disagree": 0}, "mean_difference": 0.035, "mean_absolute_difference_as_percent_of_the_mean_size": 3.7, "mean_absolute_difference_in_changes_between_members_as_percent_of_their_mean_size": 4.0}, "PBEsol against r²SCAN+rVV10": {"on_each_member's_sign": {"agree": 2, "disagree": 0}, "on_each_pair's_order": {"agree": 1, "disagree": 0}, "mean_difference": -0.068, "mean_absolute_difference_as_percent_of_the_mean_size": 7.2, "mean_absolute_difference_in_changes_between_members_as_percent_of_their_mean_size": 68.0}, "LDA against r²SCAN+rVV10": {"on_each_member's_sign": {"agree": 2, "disagree": 0}, "on_each_pair's_order": {"agree": 1, "disagree": 0}, "mean_difference": -0.0555, "mean_absolute_difference_as_percent_of_the_mean_size": 5.8, "mean_absolute_difference_in_changes_between_members_as_percent_of_their_mean_size": 122.0}, "one-shot HSE06 against r²SCAN+rVV10": {"on_each_member's_sign": {"agree": 2, "disagree": 0}, "on_each_pair's_order": {"agree": 1, "disagree": 0}, "mean_difference": -0.045, "mean_absolute_difference_as_percent_of_the_mean_size": 4.7, "mean_absolute_difference_in_changes_between_members_as_percent_of_their_mean_size": 24.0}, "HSE06 against r²SCAN+rVV10": {"on_each_member's_sign": {"agree": 2, "disagree": 0}, "on_each_pair's_order": {"agree": 1, "disagree": 0}, "mean_difference": -0.045, "mean_absolute_difference_as_percent_of_the_mean_size": 4.7, "mean_absolute_difference_in_changes_between_members_as_percent_of_their_mean_size": 28.0}}}, {"quantity": "the mean surface energy of its two faces, against free O2 at 0 K, in J/m²", "methods_and_checks": ["Single points, in VASP unless another code is named, on r²SCAN+rVV10 structures that the learned potential PET-MAD searched, at 0 K with static nuclei. One-shot HSE06 is HSE06's energy and levels on r²SCAN+rVV10's orbitals, without self-consistency. It hasn't been checked against measurements. A search with twice the effort, from another seed, found a lower form, by over 0.02 J/m², in 3 of 34 films with an ending or moved ions that keep their phase. The largest gain was 0.09 J/m², or 8% of their mean surface energy. The records give the forms so found, but a film with no such start may have missed as much."], "members": [{"member": "1 × (O added as a peroxide) on each face", "r²SCAN+rVV10": 2.004, "r²SCAN": 1.806, "PBEsol": 1.637, "LDA": 1.74, "one-shot HSE06": 1.715, "HSE06": 1.708}, {"member": "3 × (O added as a peroxide) on each face", "note": "It lies on another cut of the crystal than the one that breaks the fewest bonds, on which it ended higher or left its phase. Like films may lie on either cut, and a difference between them can be mainly due to that. The bare film that its change counts from lies on another cut of the crystal, so that change includes rearranging the film from one cut to the other.", "r²SCAN+rVV10": 2.569, "r²SCAN": 2.486, "PBEsol": 2.172, "LDA": 2.003, "one-shot HSE06": 2.577}], "agreement": {"margin": 0.02, "all methods": {"on_each_member's_sign": {"agree": 2, "disagree": 0}, "on_each_pair's_order": {"agree": 1, "disagree": 0}}, "r²SCAN against r²SCAN+rVV10": {"on_each_member's_sign": {"agree": 2, "disagree": 0}, "on_each_pair's_order": {"agree": 1, "disagree": 0}, "mean_difference": -0.14, "mean_absolute_difference_as_percent_of_the_mean_size": 6.1, "mean_absolute_difference_in_changes_between_members_as_percent_of_their_mean_size": 20.4}, "PBEsol against r²SCAN+rVV10": {"on_each_member's_sign": {"agree": 2, "disagree": 0}, "on_each_pair's_order": {"agree": 1, "disagree": 0}, "mean_difference": -0.382, "mean_absolute_difference_as_percent_of_the_mean_size": 16.7, "mean_absolute_difference_in_changes_between_members_as_percent_of_their_mean_size": 5.3}, "LDA against r²SCAN+rVV10": {"on_each_member's_sign": {"agree": 2, "disagree": 0}, "on_each_pair's_order": {"agree": 1, "disagree": 0}, "mean_difference": -0.415, "mean_absolute_difference_as_percent_of_the_mean_size": 18.2, "mean_absolute_difference_in_changes_between_members_as_percent_of_their_mean_size": 53.5}, "one-shot HSE06 against r²SCAN+rVV10": {"on_each_member's_sign": {"agree": 2, "disagree": 0}, "on_each_pair's_order": {"agree": 1, "disagree": 0}, "mean_difference": -0.14, "mean_absolute_difference_as_percent_of_the_mean_size": 6.5, "mean_absolute_difference_in_changes_between_members_as_percent_of_their_mean_size": 52.6}}}, {"quantity": "the film's energy over the compound's usual crystal, against free O2 at 0 K, in meV per cation", "methods_and_checks": ["Single points, in VASP unless another code is named, on r²SCAN+rVV10 structures that the learned potential PET-MAD searched, at 0 K with static nuclei. One-shot HSE06 is HSE06's energy and levels on r²SCAN+rVV10's orbitals, without self-consistency. It hasn't been checked against measurements. A search with twice the effort, from another seed, found a lower form, by over 0.02 J/m², in 3 of 34 films with an ending or moved ions that keep their phase. The largest gain was 0.09 J/m², or 8% of their mean surface energy. The records give the forms so found, but a film with no such start may have missed as much."], "members": [{"member": "1 × (O added as a peroxide) on each face", "r²SCAN+rVV10": 582.7, "r²SCAN": 525.1, "PBEsol": 476.1, "LDA": 505.9, "one-shot HSE06": 498.8, "HSE06": 496.6}, {"member": "3 × (O added as a peroxide) on each face", "note": "It lies on another cut of the crystal than the one that breaks the fewest bonds, on which it ended higher or left its phase. Like films may lie on either cut, and a difference between them can be mainly due to that. The bare film that its change counts from lies on another cut of the crystal, so that change includes rearranging the film from one cut to the other.", "r²SCAN+rVV10": 747.1, "r²SCAN": 723.0, "PBEsol": 631.7, "LDA": 582.6, "one-shot HSE06": 749.5}], "agreement": {"margin": 3.0, "all methods": {"on_each_member's_sign": {"agree": 2, "disagree": 0}, "on_each_pair's_order": {"agree": 1, "disagree": 0}}, "r²SCAN against r²SCAN+rVV10": {"on_each_member's_sign": {"agree": 2, "disagree": 0}, "on_each_pair's_order": {"agree": 1, "disagree": 0}, "mean_difference": -40.9, "mean_absolute_difference_as_percent_of_the_mean_size": 6.1, "mean_absolute_difference_in_changes_between_members_as_percent_of_their_mean_size": 20.4}, "PBEsol against r²SCAN+rVV10": {"on_each_member's_sign": {"agree": 2, "disagree": 0}, "on_each_pair's_order": {"agree": 1, "disagree": 0}, "mean_difference": -111.0, "mean_absolute_difference_as_percent_of_the_mean_size": 16.7, "mean_absolute_difference_in_changes_between_members_as_percent_of_their_mean_size": 5.4}, "LDA against r²SCAN+rVV10": {"on_each_member's_sign": {"agree": 2, "disagree": 0}, "on_each_pair's_order": {"agree": 1, "disagree": 0}, "mean_difference": -121.0, "mean_absolute_difference_as_percent_of_the_mean_size": 18.1, "mean_absolute_difference_in_changes_between_members_as_percent_of_their_mean_size": 53.3}, "one-shot HSE06 against r²SCAN+rVV10": {"on_each_member's_sign": {"agree": 2, "disagree": 0}, "on_each_pair's_order": {"agree": 1, "disagree": 0}, "mean_difference": -40.8, "mean_absolute_difference_as_percent_of_the_mean_size": 6.5, "mean_absolute_difference_in_changes_between_members_as_percent_of_their_mean_size": 52.5}}}, {"quantity": "the energy of the change from the bare film, against free O2 at 0 K, in eV for each (O added as a peroxide)", "methods_and_checks": ["Single points, in VASP unless another code is named, on r²SCAN+rVV10 structures that the learned potential PET-MAD searched, at 0 K with static nuclei. One-shot HSE06 is HSE06's energy and levels on r²SCAN+rVV10's orbitals, without self-consistency. It hasn't been checked against measurements. A search with twice the effort, from another seed, found a lower form, by over 0.02 J/m², in 3 of 34 films with an ending or moved ions that keep their phase. The largest gain was 0.09 J/m², or 8% of their mean surface energy. The records give the forms so found, but a film with no such start may have missed as much."], "members": [{"member": "1 × (O added as a peroxide) on each face", "r²SCAN+rVV10": 0.046, "r²SCAN": 0.125, "PBEsol": 0.006, "LDA": -0.215, "one-shot HSE06": 0.235, "HSE06": 0.228}, {"member": "3 × (O added as a peroxide) on each face", "note": "It lies on another cut of the crystal than the one that breaks the fewest bonds, on which it ended higher or left its phase. Like films may lie on either cut, and a difference between them can be mainly due to that. The bare film that its change counts from lies on another cut of the crystal, so that change includes rearranging the film from one cut to the other.", "r²SCAN+rVV10": 0.454, "r²SCAN": 0.569, "PBEsol": 0.417, "LDA": 0.133, "one-shot HSE06": 0.747}], "agreement": {"margin": 0.03, "all methods": {"on_each_member's_sign": {"agree": 1, "disagree": 1}, "on_each_pair's_order": {"agree": 1, "disagree": 0}}, "r²SCAN against r²SCAN+rVV10": {"on_each_member's_sign": {"agree": 2, "disagree": 0}, "on_each_pair's_order": {"agree": 1, "disagree": 0}, "mean_difference": 0.097, "mean_absolute_difference_as_percent_of_the_mean_size": 38.8, "mean_absolute_difference_in_changes_between_members_as_percent_of_their_mean_size": 8.8}, "PBEsol against r²SCAN+rVV10": {"on_each_member's_sign": {"agree": 1, "disagree": 0, "too_close_to_tell": 1}, "on_each_pair's_order": {"agree": 1, "disagree": 0}, "mean_difference": -0.0385, "mean_absolute_difference_as_percent_of_the_mean_size": 15.4, "mean_absolute_difference_in_changes_between_members_as_percent_of_their_mean_size": 0.7}, "LDA against r²SCAN+rVV10": {"on_each_member's_sign": {"agree": 1, "disagree": 1}, "on_each_pair's_order": {"agree": 1, "disagree": 0}, "mean_difference": -0.291, "mean_absolute_difference_as_percent_of_the_mean_size": 116.4, "mean_absolute_difference_in_changes_between_members_as_percent_of_their_mean_size": 14.7}, "one-shot HSE06 against r²SCAN+rVV10": {"on_each_member's_sign": {"agree": 2, "disagree": 0}, "on_each_pair's_order": {"agree": 1, "disagree": 0}, "mean_difference": 0.241, "mean_absolute_difference_as_percent_of_the_mean_size": 96.4, "mean_absolute_difference_in_changes_between_members_as_percent_of_their_mean_size": 25.5}}}]}